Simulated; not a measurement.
{"formula": "C7H6N6O2", "space_group": "P-1", "property": "Bader charges", "method": {"name": "r²SCAN+rVV10, with Bader's analysis of the density", "program": "our DFT code", "known_error": "In our tests on over 100 crystals, our DFT code's and VASP's mean charges of an element differed by 0.01 e in the median, and by about 0.3 e at most, in perchlorates, where our DFT code's match a calculation with all the electrons."}, "notes": ["Sites are numbered by element in the order of the structure's list, and are given only where an element's atoms differ by 0.05 e or more.", "A Bader charge is not an oxidation state: in a salt it's usually smaller, and in an alloy it also counts how the atoms share the space.", "Our own script averages the atoms' charges, and gives any maximum of the density on a bond between two like atoms of a non-metal or metalloid to those atoms.", "The remaining notes are on the crystal's structure and ground state.", "In a crystal of molecules, the gap in r²SCAN+rVV10 was typically 35 to 45% narrower than by G₀W₀ in our tests."], "values": {"mean_charges_e": {"C": 0.33, "H": 0.25, "O": -0.5, "N": -0.47}, "charges_of_unlike_sites_e": {"C1": 0.01, "C2": 0.24, "C3": 0.02, "C4": 0.02, "C5": 0.36, "C6": 0.01, "C7": 1.64, "H1": 0.1, "H2": 0.14, "H3": 0.12, "H4": 0.49, "H5": 0.14, "H6": 0.51, "N1": 0.36, "N2": -0.94, "N3": -0.07, "N4": -1.33, "N5": -0.09, "N6": -0.75}, "mean_basin_volumes_Å3": {"C": 9.6, "H": 4.7, "O": 15.8, "N": 12.2}}, "structure": {"cell": {"a": 7.797, "b": 7.756, "c": 8.447, "alpha": 70.5, "beta": 72.28, "gamma": 60.77}, "sites": [["C", "2i", 0.0266, 0.1937, 0.1721], ["C", "2i", 0.0251, 0.1052, 0.7418], ["C", "2i", 0.0792, 0.9049, 0.8308], ["C", "2i", 0.1267, 0.7923, 0.3548], ["C", "2i", 0.1829, 0.0905, 0.2643], ["C", "2i", 0.2323, 0.8917, 0.3582], ["C", "2i", 0.3583, 0.3171, 0.1377], ["H", "2i", 0.0149, 0.6491, 0.8935], ["H", "2i", 0.1611, 0.6379, 0.4256], ["H", "2i", 0.2025, 0.8284, 0.8996], ["H", "2i", 0.3251, 0.2741, 0.9244], ["H", "2i", 0.3517, 0.8172, 0.432], ["H", "2i", 0.4276, 0.4424, 0.8934], ["O", "2i", 0.054, 0.397, 0.7106], ["O", "2i", 0.2821, 0.1108, 0.8172], ["N", "2i", 0.1276, 0.2118, 0.7555], ["N", "2i", 0.2891, 0.1932, 0.2659], ["N", "2i", 0.3307, 0.1867, 0.4145], ["N", "2i", 0.3475, 0.3637, 0.9727], ["N", "2i", 0.4175, 0.3019, 0.3755], ["N", "2i", 0.4389, 0.3859, 0.2065]], "relaxed_in": "r²SCAN+rVV10", "starting_structure": "a measured one from the Crystallography Open Database"}, "ground_state": {"method": "r²SCAN+rVV10", "program": "our DFT code", "energy_above_hull_meV_per_atom": 404, "magnetic_order": "none"}, "notes_on_the_results": {"notes": ["The basins leave out 3% of the cell, where the density is under 0.001 electrons per bohr³.", "The remaining notes are on the crystal's structure and ground state.", "Its volume ends 7% smaller than in the measured structure from which it began. The calculation leaves out thermal and zero-point expansion."]}, "run_times": {"this_property": ["Our DFT code, r²SCAN+rVV10 single point with Bader charges (42 atoms, 100 k-points): 27 s on 16 vCPUs (AMD EPYC)."]}}